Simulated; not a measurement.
{"material": "amorphous Si₅₂Al₃₅Y₁₃ oxynitride with 15% N", "family": "silicate glasses and oxynitrides", "design": {"base": "Si", "second": "Y", "second_percent": 13, "third": "Al", "third_percent": 35, "fourth": null, "fourth_percent": 0, "nitrogen": 15}, "nominal_atomic_percent": {"Al": 13.27, "N": 9.31, "O": 52.77, "Si": 19.72, "Y": 4.93}, "method": "One cell of this glass, which learned potentials quenched from the melt and DFT then relaxed. One cell's values scatter about the glass's. Springs kept the hot anions from pairing. So fast a quench leaves more disorder than a real glass has, and the composition may really crystallise or unmix. VASP then calculated the cells in r²SCAN+rVV10 at one k-point, without spin. A cell counts as relaxed if no force is over 0.15 eV/Å. A learned potential proposes how the ions follow a strain or a field, and directions in which it slides are pinned. That can leave one cell's modulus a fifth too high. The moduli are Voigt's averages, an upper bound. Neighbours are counted within 1.32 times the cation's usual distance to its three nearest anions, and their means are over the cations. The mean bond length averages each kind of bond's median. The formation energy is from the elements' crystals and molecules, whose runs had their own cutoff and k-meshes, with no correction. The electrons' responses are plain r²SCAN's. The spectrum is of independent electrons on a finer mesh, with the empty bands raised by HSE06's shift. Tauc's line is fitted where α is 30,000 to 200,000 per cm, and no gap is given where it ends well below the cells' lowest transitions. The index is at 633 nm, from ε∞ in a finite field, with that spectrum's dispersion.", "check_against_measurements": {"summary": "Against measurements on dense films and bulk glasses of oxides and oxynitrides, this method's mean error, and its root-mean-square error in a change, were: density 1% low and 5% (45 cases); Young's modulus 18% low and 21% (29 cases); index 1% high and 3% (34 cases); dielectric constant κ 3% low and 37% (76 cases); Tauc gap 13% low and 23% (31 cases, and 1 with no value). Over amorphous materials of all sorts, they were 1% high and 2% for 50 bond lengths, and 1% high and 13% for 53 coordination numbers. No formation energy or thermal conductivity was compared.", "properties": {"density": {"bar": "met", "least_change_taken_as_resolved": "12%"}, "Young's modulus": {"bar": "missed, with an error in a change of 21% (23% among films), against a bar of 11% and 64% for predicting no change", "least_change_taken_as_resolved": "26%"}, "refractive index": {"bar": "missed, with an error in a change of 4.1% among films, against a bar of 3.5% and 19% for predicting no change", "least_change_taken_as_resolved": "7%"}, "dielectric constant κ": {"bar": "missed, with an error in a change of 37% (45% among films), against a bar of 15% and 90% for predicting no change", "least_change_taken_as_resolved": "57%"}, "Tauc gap": {"bar": "missed, with an error in a change of 23%, against a bar of 9% and 39% for predicting no change", "least_change_taken_as_resolved": "26%"}, "mean bond length": {"bar": "missed, with an error in a change of 2.7% among films, against a bar of 2% and 22% for predicting no change", "least_change_taken_as_resolved": "4%"}, "mean coordination number": {"bar": "missed, with an error in a change of 13% (15% among films), against a bar of 10% and 69% for predicting no change", "least_change_taken_as_resolved": "17%"}}}, "atoms_in_the_cell": {"Al": 14, "N": 9, "O": 53, "Si": 19, "Y": 5}, "density_g_per_cm3": 3.21, "youngs_modulus_gpa": 133.903, "mean_coordination": 4.447, "mean_bond_length_angstrom": 1.838, "formation_energy_ev_per_atom": -2.87, "static_dielectric_constant": 8.195, "refractive_index": 1.717, "tauc_gap_ev": 5.629, "bulk_modulus_gpa": 103.459, "shear_modulus_gpa": 52.131, "electronic_dielectric_constant": 2.896, "hse06_gap_between_levels_at_gamma_ev": 5.027, "failures": [], "structure_from_the_learned_potential": {"cubic_cell_side_angstrom": 10.651, "positions_angstrom": {"Al": [[4.949, 9.533, 5.623], [8.914, 6.077, 8.14], [1.901, 5.864, 4.137], [9.464, 5.869, 5.401], [7.345, 8.576, 4.384], [7.021, 0.569, 6.556], [6.699, 5.256, 9.938], [7.827, 0.024, 0.505], [2.72, 5.555, 1.522], [10.037, 0.949, 2.528], [8.791, 5.372, 0.87], [5.919, 6.726, 6.608], [0.076, 8.257, 7.393], [0.916, 0.713, 8.176]], "N": [[1.557, 8.404, 0.504], [2.215, 5.844, 10.443], [10.135, 1.801, 7.804], [7.297, 10.292, 4.852], [3.637, 0.942, 1.485], [8.123, 10.337, 7.767], [1.715, 7.561, 8.196], [1.788, 3.083, 0.539], [4.7, 1.58, 9.535]], "O": [[10.018, 4.216, 1.016], [6.574, 8.378, 2.806], [4.426, 6.865, 7.645], [3.4, 3.879, 9.027], [4.685, 6.846, 3.684], [9.153, 4.289, 7.769], [9.193, 6.714, 1.854], [3.742, 8.369, 9.608], [4.507, 9.686, 3.848], [6.072, 8.126, 5.609], [6.052, 4.003, 8.961], [9.046, 7.899, 8.326], [6.259, 8.497, 8.507], [7.272, 6.048, 7.417], [9.122, 10.417, 1.622], [7.404, 1.998, 7.798], [0.054, 6.145, 4.115], [10.215, 8.656, 3.265], [8.399, 5.748, 9.843], [8.402, 1.663, 3.156], [2.319, 1.054, 7.212], [8.505, 7.177, 4.463], [0.685, 3.5, 6.186], [7.269, 2.042, 5.352], [5.833, 4.333, 3.395], [1.889, 0.675, 9.794], [8.161, 9.178, 10.279], [0.831, 0.671, 1.406], [2.395, 6.687, 5.653], [1.898, 9.37, 3.285], [0.86, 4.079, 8.792], [3.198, 1.359, 4.246], [7.025, 4.878, 1.053], [5.569, 6.52, 10.109], [3.961, 8.492, 1.733], [2.27, 6.901, 2.669], [8.668, 4.376, 5.163], [0.234, 9.78, 8.437], [4.346, 5.036, 1.504], [3.53, 8.945, 6.548], [6.161, 0.233, 0.754], [0.499, 8.946, 5.758], [5.672, 1.264, 3.295], [1.577, 4.672, 2.59], [5.295, 0.171, 6.73], [5.648, 2.782, 1.113], [8.737, 1.126, 10.072], [3.319, 4.668, 4.412], [5.543, 5.333, 5.655], [0.095, 2.614, 2.916], [10.136, 6.508, 6.838], [10.613, 0.383, 4.168], [4.739, 2.945, 7.053]], "Si": [[5.687, 4.22, 1.784], [4.999, 8.275, 2.942], [5.043, 7.567, 9.086], [0.546, 9.526, 4.266], [2.859, 7.494, 6.941], [2.109, 1.358, 0.652], [7.135, 1.077, 3.99], [2.327, 8.419, 2.01], [9.688, 7.167, 3.264], [5.067, 1.383, 0.515], [4.75, 3.035, 8.688], [10.545, 3.463, 7.665], [0.639, 3.622, 1.769], [2.195, 7.47, 9.851], [2.067, 4.233, 9.849], [4.143, 0.694, 3.165], [7.879, 8.991, 8.701], [4.81, 5.303, 4.224], [8.642, 1.175, 8.458]], "Y": [[6.996, 3.843, 6.715], [2.897, 2.695, 5.863], [10.525, 9.766, 0.015], [3.788, 10.566, 8.355], [9.661, 2.487, 4.924]]}}, "structure_relaxed_by_dft": {"cubic_cell_side_angstrom": 10.642, "positions_angstrom": {"Al": [[4.924, 9.516, 5.617], [8.902, 6.075, 8.133], [1.9, 5.849, 4.132], [9.462, 5.863, 5.399], [7.338, 8.568, 4.38], [7.014, 0.575, 6.547], [6.699, 5.264, 9.924], [7.815, 0.006, 0.519], [2.725, 5.556, 1.528], [10.029, 0.951, 2.534], [8.776, 5.362, 0.87], [5.909, 6.728, 6.608], [0.078, 8.247, 7.39], [0.913, 0.71, 8.172]], "N": [[1.553, 8.406, 0.503], [2.215, 5.843, 10.442], [10.127, 1.808, 7.816], [7.317, 10.285, 4.851], [3.63, 0.938, 1.482], [8.107, 10.339, 7.769], [1.711, 7.552, 8.193], [1.781, 3.085, 0.536], [4.685, 1.58, 9.529]], "O": [[9.999, 4.2, 1.009], [6.581, 8.374, 2.794], [4.418, 6.862, 7.649], [3.376, 3.868, 8.998], [4.691, 6.833, 3.665], [9.135, 4.292, 7.753], [9.191, 6.697, 1.858], [3.738, 8.384, 9.598], [4.507, 9.668, 3.84], [6.059, 8.122, 5.602], [6.037, 4.007, 8.962], [9.035, 7.894, 8.31], [6.254, 8.495, 8.496], [7.254, 6.048, 7.428], [9.113, 10.404, 1.635], [7.397, 2.007, 7.791], [0.061, 6.134, 4.117], [10.253, 8.641, 3.247], [8.403, 5.747, 9.835], [8.399, 1.666, 3.149], [2.315, 1.055, 7.204], [8.514, 7.186, 4.465], [0.68, 3.5, 6.184], [7.251, 2.047, 5.342], [5.84, 4.323, 3.392], [1.874, 0.673, 9.789], [8.156, 9.161, 10.273], [0.825, 0.682, 1.413], [2.399, 6.656, 5.649], [1.924, 9.384, 3.282], [0.842, 4.108, 8.788], [3.207, 1.345, 4.262], [7.02, 4.875, 1.047], [5.567, 6.525, 10.108], [3.965, 8.483, 1.715], [2.275, 6.901, 2.673], [8.653, 4.377, 5.151], [0.232, 9.769, 8.427], [4.341, 5.009, 1.495], [3.515, 8.927, 6.534], [6.145, 0.209, 0.745], [0.52, 8.93, 5.755], [5.668, 1.247, 3.29], [1.568, 4.677, 2.585], [5.288, 0.162, 6.717], [5.665, 2.764, 1.115], [8.724, 1.114, 10.076], [3.319, 4.656, 4.39], [5.529, 5.338, 5.655], [0.095, 2.617, 2.922], [10.129, 6.504, 6.835], [10.611, 0.381, 4.171], [4.741, 2.936, 7.043]], "Si": [[5.69, 4.206, 1.78], [5.003, 8.264, 2.925], [5.037, 7.571, 9.085], [0.569, 9.521, 4.266], [2.849, 7.475, 6.937], [2.108, 1.364, 0.653], [7.133, 1.069, 3.986], [2.329, 8.417, 2.006], [9.695, 7.162, 3.263], [5.061, 1.373, 0.514], [4.74, 3.036, 8.681], [10.531, 3.468, 7.665], [0.635, 3.621, 1.768], [2.192, 7.47, 9.845], [2.057, 4.237, 9.842], [4.136, 0.683, 3.161], [7.873, 8.988, 8.693], [4.81, 5.295, 4.216], [8.631, 1.182, 8.459]], "Y": [[6.981, 3.843, 6.702], [2.894, 2.701, 5.859], [10.519, 9.778, 0.017], [3.783, 10.554, 8.345], [9.647, 2.488, 4.92]]}}, "run_times": ["melt and quench on the learned potential PET-MAD-S 1.6 (with VASP's single points, to correct its pressure), 6 runs (100 to 103 atoms): 6,381 to 6,758 s each on 4 vCPUs (AMD EPYC).", "r²SCAN+rVV10 relaxation in VASP, 6 runs (100 to 103 atoms): 355 to 1,096 s each on 16 vCPUs (AMD EPYC).", "r²SCAN response to a field in VASP, 4 runs (100 to 103 atoms): 584 to 1,401 s each on 16 vCPUs (AMD EPYC, Intel Xeon).", "r²SCAN+rVV10 force constants in VASP, 4 runs (100 to 103 atoms): 344 to 626 s each on 16 vCPUs (AMD EPYC, Intel Xeon).", "r²SCAN+rVV10 elastic constants in VASP, 6 runs (100 to 103 atoms): 614 to 888 s each on 16 vCPUs (AMD EPYC, Intel Xeon).", "HSE06 levels in VASP, 4 runs (100 to 103 atoms): 163 to 187 s each on 16 vCPUs (AMD EPYC).", "r²SCAN optical spectrum in VASP, 4 runs (100 to 103 atoms): 321 to 835 s each on 16 vCPUs (AMD EPYC, Intel Xeon)."]}